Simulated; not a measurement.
{"formula": "TiV2Ru5B2", "space_group": "P4/mbm", "property": "plasma frequency and Fermi velocity", "method": {"name": "r²SCAN", "program": "The DFT code and BoltzTraP2 26.3.1", "known_error": "In our tests on 28 metals, its plasma frequencies missed the measured ones by 13% in the median and were mostly too high, most of all in the magnets Fe and FeSn, at 1.7 and 2.6 times the measured."}, "notes": ["BoltzTraP2 interpolated the bands from 368 irreducible k-points. The sums over the Fermi surface are at 300 K, without spin–orbit coupling. The plasma frequency is Drude's, unscreened. All electrons are taken to have one mean free path λ, which isn't calculated. Correlations that make electrons heavier are left out.", "These are the figures of the magnetic order that is given, and can change much with that order.", "The remaining notes are on the crystal's structure and ground state.", "r²SCAN can give a metal moments that are too large, or that the real one lacks, and can choose the wrong order."], "caution": "The crystal's structure or ground state is in some doubt; see the notes after the results.", "structure": {"cell": {"a": 9.144, "c": 2.94}, "sites": [["Ti", "2a", 0, 0, 0], ["V", "4g", 0.177, 0.677, 0], ["Ru", "2c", 0, 0.5, 0.5], ["Ru", "8j", 0.0744, 0.2139, 0.5], ["B", "4g", 0.376, 0.876, 0]], "relaxed_in": "r²SCAN", "starting_structure": "a calculated one from the Alexandria database"}, "values": {"plasma_frequency_eV": 2.35, "rms_fermi_velocity_1e5_m_per_s": 3.33, "resistivity_times_mean_free_path_1e-16_ohm_m2": 31.3, "lowest_plasma_frequency_eV": 1.33, "highest_plasma_frequency_eV": 3.6, "resistivity_times_mean_free_path_along_best_axis_1e-16_ohm_m2": 13.6, "resistivity_times_mean_free_path_along_worst_axis_1e-16_ohm_m2": 89.5}, "ground_state": {"method": "r²SCAN", "program": "dft", "energy_above_hull_meV_per_atom": 80, "magnetic_order": "antiferromagnetic", "kind_of_order_is_decided_in_this_method": false}, "notes_on_the_results": {"notes": ["The plasma frequency is 1.33 eV in the ab plane and 3.60 along c, with a root mean square of 2.35. On their own k-mesh, these sums have 0.23 states per eV and atom at the Fermi level.", "The resistivity times λ is 89.5 × 10⁻¹⁶ Ω m² in the ab plane and 13.6 along c, with a harmonic mean of 31.3.", "The remaining notes are on the crystal's structure and ground state.", "The magnetic order is undecided, since the lowest states are too close to rank with confidence."]}, "run_times": {"this_property": ["r²SCAN single point with band energies, 5 runs (20 atoms, 352 k-points, spin-polarised): from 87 s (bands at 65 k-points) to 6.0 min (bands at 320 k-points) on 16 vCPUs (Intel Xeon), summing to 18 min.", "BoltzTraP2, band interpolation and Boltzmann transport, 3 runs (20 atoms, 26 bands): from 4 s (65 irreducible k-points) to 5 s (368 irreducible k-points) on 4 vCPUs (AMD EPYC), summing to 14 s.", "Together these used 4.7 vCPU-hours."]}}